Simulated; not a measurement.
{"material": "amorphous SiO₂/largely crystalline HfO₂ with an oxide layer of 75% Yb and 25% Sr", "family": "dipole layers between amorphous silica and largely crystalline hafnia", "design": {"dopant": "Yb", "codopant": "Sr", "share": 25}, "added_cations_1e14_per_cm2": {"Sr": 1.81, "Yb": 5.44}, "method": "Learned potentials made this structure. NEP89 quenched the two films, and PET-MAD relaxed them, and then, with every mass set to 25 u, melted the middle of the stack at 5000 K, held it at 3200 K for 4.5 ps, cooled it to 1400 K in 9 ps and then to 100 K, and relaxed it. r²SCAN in VASP at 420 eV (PAW, Γ point, dipole correction) then relaxed it for up to 12 steps, towards 0.12 eV/Å. Atoms tagged 0 stayed where the potentials put them, and those tagged 2 moved as one body. A threshold shift is the vacuum step of a blank, which is the same stack with a layer of HfO₂, less this stack's. The learned potential is poor for open 4f shells, so it melted Lu in place of Yb, and only the DFT relaxation tells the two apart. There Yb is trivalent, with its 4f electrons held in the core, so their levels are left out of the gap. Our DFT code has no PAW file of Eu, Gd or Yb with 4f in the core, so VASP calculated these cells. The undoped ones are our DFT code's.", "check_against_measurements": "This method missed its check: for six elements, differences between mean shifts were 0.32 V off, where 0.25 was allowed and predicting no change gives 0.44. That supports a large change's direction, and not its size. The other quantities are unchecked. Measured with Sr alone, in other stacks: the most negative of five caps of unknown dose (Kirsch et al., Applied Physics Letters, 2008), whose shifts were 0.25 to 0.6 V in size (Sivasubramani et al., VLSI Symposium 2007). No measured shift was compared for Yb.", "limits": "There is no silicon channel, gate metal or fixed charge, and the layer was put at the interface by hand. The potentials have no explicit long-range electrostatics. PET-MAD's energies favour large dipoles more than r²SCAN's do, so it probably exaggerates differences between layers. The slab's free faces can set its gap. The melt's height is fixed by an assumed volume for each oxide, which the added thickness mostly repeats.", "note": "This is one small glass. Its step scatters from glass to glass by 0.6 to 1.2 V, depending on the layer, so only the mean of many is a prediction. A state's shares are of its weight inside VASP's PAW spheres, and another division would give other shares.", "zero_of_the_shifts": "The blank only adds HfO₂ to HfO₂, which should shift nothing, yet its vacuum step lies 0.26 ± 0.05 V from that of the stack with no layer, for an unknown cause. So the zero of these shifts is unsure by about that much, and those from the blank were mostly more negative than the measured ones.", "threshold_shift_of_all_cells_V": {"mean": -0.468, "standard_error": 0.078, "cells": 127, "mean_from_the_stack_with_no_layer": -0.205}, "r2SCAN": {"vacuum_step_hafnia_less_silica_eV": -1.172, "slab_gap_eV": 4.087, "highest_filled_state_shares": {"Si": 0.01, "O": 0.98, "Hf": 0.0, "Yb": 0.0, "Sr": 0.01}, "lowest_empty_state_shares": {"Si": 0.0, "O": 0.14, "Hf": 0.86, "Yb": 0.0, "Sr": 0.0}, "threshold_shift_V": -0.669, "largest_force_left_eV_per_angstrom": 0.397, "dopants": {"Sr": {"effective_coordination_number": 5.75, "oxygen_bond_angstrom": 2.544, "share_of_its_oxygens_on_Si": 0.5, "share_of_its_oxygens_on_Hf": 0.67}, "Yb": {"effective_coordination_number": 5.59, "oxygen_bond_angstrom": 2.208, "share_of_its_oxygens_on_Si": 0.32, "share_of_its_oxygens_on_Hf": 0.68}}, "Si_O_Si_bridges": 43, "oxygens_on_one_Si": 10, "O_O_bonds": 0}, "structure_from_the_learned_potentials": {"cell_angstrom": [10.5, 10.5, 29.0], "elements": "Si O O O O Si Si O O O Si O Si O O Si Si O Si Si O O O O O O O Si O O Si O O O O O O O Si O Si Si O O Si O Si O O O O Si O O O O Si O O O Si O O Si O O Si O O Si Si Si O O O O Hf O O Hf Hf O O O O O Hf O O O O O Hf O O O Hf O O O O O O Hf O O Hf Hf Hf O O O O O Hf O O Hf Hf Hf O O Hf O O Hf O O O O Hf Hf O O Hf O Hf O Hf Hf O Hf Hf O O O Yb O Yb O O Yb O Yb O Yb Sr Sr O O Yb O O", "tags": "1111101001001000110101010100110100111100100110101001001000011110010110111121112112111211121211222122111121221212211111122222212121221122221222221111111111111111111", "positions_angstrom": [[5.805, 4.853, 12.261], [1.769, 8.515, 10.873], [9.689, 6.232, 10.798], [8.126, 8.511, 15.55], [6.966, 8.839, 11.873], [1.683, 9.349, 5.824], [9.151, 6.935, 9.447], [3.358, 4.165, 8.42], [4.925, 0.256, 5.582], [8.326, 8.216, 9.866], [9.61, 0.079, 6.008], [5.833, 0.377, 8.048], [8.779, 3.528, 12.328], [0.012, 7.313, 8.7], [5.95, 8.423, 5.252], [5.747, 9.278, 8.318], [7.791, 1.853, 9.859], [8.485, 0.025, 14.04], [7.364, 8.308, 6.096], [4.861, 2.324, 10.859], [2.105, 6.207, 7.667], [5.983, 6.368, 11.594], [8.967, 1.576, 5.83], [7.956, 0.273, 10.234], [4.511, 8.769, 7.373], [5.509, 8.637, 9.8], [7.072, 8.589, 7.68], [4.584, 9.181, 5.779], [8.726, 2.633, 10.976], [10.317, 4.368, 12.203], [1.116, 0.447, 8.129], [4.786, 1.332, 12.067], [8.209, 4.13, 6.52], [3.106, 8.949, 5.101], [4.128, 8.04, 11.944], [2.383, 3.697, 14.456], [6.266, 2.283, 10.003], [9.789, 9.438, 11.602], [8.014, 2.541, 6.752], [8.266, 6.064, 8.421], [5.693, 7.945, 11.286], [0.682, 6.831, 7.296], [0.907, 7.991, 6.217], [9.219, 5.587, 18.064], [0.877, 9.853, 11.105], [1.533, 2.036, 8.114], [8.246, 9.377, 10.967], [8.243, 2.182, 8.324], [1.354, 4.939, 9.871], [2.145, 10.183, 7.136], [6.48, 2.259, 6.344], [7.297, 9.774, 14.892], [10.131, 0.107, 7.566], [10.202, 5.732, 6.64], [4.893, 3.94, 11.293], [7.892, 6.78, 5.927], [8.597, 5.654, 6.871], [3.987, 2.076, 7.154], [8.492, 9.428, 5.689], [4.996, 4.814, 13.708], [0.555, 5.443, 11.182], [3.407, 6.537, 9.986], [7.371, 4.358, 12.417], [5.31, 1.259, 6.786], [0.48, 10.253, 5.13], [3.631, 2.053, 9.785], [3.064, 2.584, 8.352], [0.972, 0.074, 9.686], [1.739, 6.258, 12.028], [2.675, 5.5, 8.987], [2.773, 7.338, 11.274], [3.781, 4.522, 14.824], [1.941, 10.374, 18.288], [3.678, 2.631, 19.982], [1.977, 9.325, 22.085], [8.54, 3.214, 18.778], [3.866, 9.348, 18.391], [0.085, 6.216, 15.366], [8.975, 9.325, 22.084], [1.875, 7.432, 15.722], [1.961, 6.57, 19.802], [3.727, 8.999, 23.898], [5.617, 8.265, 18.463], [0.204, 5.39, 20.256], [9.41, 0.62, 17.912], [1.972, 1.352, 21.884], [9.077, 7.09, 16.548], [0.35, 2.58, 19.886], [2.127, 2.651, 17.954], [5.476, 4.073, 22.084], [7.257, 5.888, 20.11], [8.977, 4.077, 22.087], [5.366, 6.74, 19.689], [4.997, 0.521, 17.988], [3.726, 1.306, 23.838], [0.225, 6.558, 23.849], [3.728, 10.438, 22.367], [3.464, 7.888, 19.732], [7.226, 6.557, 23.843], [1.977, 4.077, 22.082], [7.217, 0.65, 20.18], [1.965, 5.475, 18.127], [5.469, 5.519, 18.103], [5.344, 1.454, 19.774], [0.229, 3.747, 23.897], [5.749, 2.91, 18.347], [5.476, 7.852, 23.474], [0.225, 10.44, 22.368], [5.547, 1.816, 16.481], [7.225, 3.747, 23.899], [0.133, 0.087, 20.23], [0.225, 9.0, 23.897], [8.974, 1.353, 21.887], [3.759, 5.409, 20.226], [0.03, 9.497, 18.406], [7.015, 0.502, 15.974], [0.367, 8.385, 16.74], [9.051, 1.522, 19.706], [7.265, 4.421, 17.685], [8.975, 7.853, 23.475], [8.977, 6.604, 21.89], [3.727, 6.557, 23.846], [5.475, 2.601, 23.473], [5.474, 1.352, 21.888], [0.226, 1.307, 23.84], [2.008, 1.447, 19.698], [7.224, 8.998, 23.898], [8.805, 8.145, 18.373], [5.474, 6.6, 21.89], [3.953, 1.145, 15.486], [8.976, 2.602, 23.473], [1.975, 7.854, 23.478], [7.495, 5.885, 16.266], [7.244, 3.072, 16.222], [0.226, 5.192, 22.375], [5.477, 9.323, 22.082], [3.727, 5.19, 22.373], [7.227, 1.306, 23.845], [9.151, 6.706, 19.76], [7.227, 5.189, 22.372], [1.975, 6.604, 21.893], [1.976, 2.602, 23.47], [7.227, 10.44, 22.371], [3.726, 3.748, 23.898], [1.755, 8.558, 14.199], [3.324, 8.368, 16.747], [3.765, 4.114, 18.391], [1.348, 0.154, 12.391], [0.252, 4.006, 18.318], [3.315, 6.021, 15.244], [4.356, 3.707, 16.127], [8.96, 1.706, 15.713], [0.449, 7.903, 19.69], [0.064, 9.858, 13.92], [0.002, 3.292, 16.254], [0.309, 4.328, 14.478], [5.522, 7.287, 16.021], [3.844, 10.238, 13.471], [3.791, 0.086, 20.226], [9.146, 2.964, 13.792], [2.066, 1.988, 15.951], [5.876, 9.204, 14.438], [0.47, 0.821, 15.266]]}, "structure_after_r2SCAN": {"cell_angstrom": [10.5, 10.5, 29.0], "elements": "Si O O O O Si Si O O O Si O Si O O Si Si O Si Si O O O O O O O Si O O Si O O O O O O O Si O Si Si O O Si O Si O O O O Si O O O O Si O O O Si O O Si O O Si O O Si Si Si O O O O Hf O O Hf Hf O O O O O Hf O O O O O Hf O O O Hf O O O O O O Hf O O Hf Hf Hf O O O O O Hf O O Hf Hf Hf O O Hf O O Hf O O O O Hf Hf O O Hf O Hf O Hf Hf O Hf Hf O O O Yb O Yb O O Yb O Yb O Yb Sr Sr O O Yb O O", "tags": "1111101001001000110101010100110100111100100110101001001000011110010110111121112112111211121211222122111121221212211111122222212121221122221222221111111111111111111", "positions_angstrom": [[5.878, 4.936, 12.132], [1.828, 8.55, 10.855], [9.698, 6.286, 10.799], [8.257, 8.759, 15.366], [7.005, 8.899, 11.859], [1.683, 9.349, 5.824], [9.14, 6.962, 9.441], [3.358, 4.165, 8.42], [4.925, 0.256, 5.582], [8.329, 8.253, 9.848], [9.61, 0.079, 6.008], [5.833, 0.377, 8.048], [8.838, 3.604, 12.278], [0.012, 7.313, 8.7], [5.95, 8.423, 5.252], [5.747, 9.278, 8.318], [7.827, 1.873, 9.864], [8.611, 0.252, 13.891], [7.364, 8.308, 6.096], [4.899, 2.407, 10.826], [2.105, 6.207, 7.667], [6.073, 6.44, 11.482], [8.967, 1.576, 5.83], [8.029, 0.304, 10.232], [4.511, 8.769, 7.373], [5.507, 8.702, 9.807], [7.072, 8.589, 7.68], [4.584, 9.181, 5.779], [8.771, 2.675, 10.953], [10.372, 4.417, 12.147], [1.116, 0.447, 8.129], [4.846, 1.5, 12.098], [8.209, 4.13, 6.52], [3.106, 8.949, 5.101], [4.181, 8.056, 11.948], [2.485, 3.882, 14.388], [6.3, 2.288, 9.985], [9.839, 9.413, 11.592], [8.014, 2.541, 6.752], [8.266, 6.064, 8.421], [5.734, 8.011, 11.272], [0.682, 6.831, 7.296], [0.907, 7.991, 6.217], [9.398, 5.934, 17.894], [0.909, 9.868, 11.108], [1.533, 2.036, 8.114], [8.299, 9.409, 10.965], [8.243, 2.182, 8.324], [1.349, 4.959, 9.85], [2.145, 10.183, 7.136], [6.48, 2.259, 6.344], [7.406, 10.032, 14.738], [10.131, 0.107, 7.566], [10.202, 5.732, 6.64], [4.956, 4.043, 11.154], [7.892, 6.78, 5.927], [8.597, 5.654, 6.871], [3.987, 2.076, 7.154], [8.492, 9.428, 5.689], [5.064, 4.943, 13.559], [0.578, 5.508, 11.15], [3.412, 6.546, 9.981], [7.435, 4.44, 12.319], [5.31, 1.259, 6.786], [0.48, 10.253, 5.13], [3.657, 2.072, 9.784], [3.064, 2.584, 8.352], [0.978, 0.075, 9.68], [1.756, 6.298, 12.017], [2.675, 5.5, 8.987], [2.819, 7.373, 11.277], [3.881, 4.716, 14.697], [2.126, 10.796, 17.994], [3.876, 2.985, 19.782], [2.185, 9.744, 21.856], [8.736, 3.548, 18.587], [4.061, 9.696, 18.176], [0.232, 6.43, 15.27], [9.184, 9.744, 21.854], [2.027, 7.599, 15.643], [2.17, 6.95, 19.579], [3.936, 9.418, 23.668], [5.799, 8.621, 18.228], [0.425, 5.787, 20.042], [9.553, 0.937, 17.718], [2.181, 1.771, 21.654], [9.233, 7.377, 16.377], [0.533, 2.927, 19.681], [2.304, 3.052, 17.803], [5.684, 4.492, 21.854], [7.459, 6.285, 19.915], [9.185, 4.496, 21.858], [5.565, 7.109, 19.469], [5.196, 0.86, 17.816], [3.934, 1.725, 23.609], [0.433, 6.977, 23.619], [3.936, 10.856, 22.138], [3.669, 8.265, 19.516], [7.435, 6.976, 23.614], [2.186, 4.495, 21.853], [7.415, 1.013, 19.985], [2.154, 5.887, 17.878], [5.669, 5.865, 17.913], [5.535, 1.815, 19.571], [0.437, 4.166, 23.668], [5.941, 3.26, 18.178], [5.684, 8.271, 23.244], [0.434, 10.858, 22.139], [5.694, 2.116, 16.306], [7.433, 4.166, 23.67], [0.339, 0.437, 19.988], [0.434, 9.419, 23.668], [9.182, 1.772, 21.658], [3.955, 5.795, 20.004], [0.232, 9.856, 18.139], [7.132, 0.772, 15.809], [0.475, 8.752, 16.431], [9.251, 1.865, 19.501], [7.437, 4.718, 17.488], [9.184, 8.272, 23.245], [9.186, 7.023, 21.66], [3.936, 6.975, 23.616], [5.684, 3.02, 23.244], [5.682, 1.771, 21.658], [0.434, 1.725, 23.611], [2.201, 1.819, 19.487], [7.433, 9.417, 23.669], [9.005, 8.495, 18.163], [5.682, 7.019, 21.661], [4.079, 1.412, 15.384], [9.184, 3.02, 23.244], [2.184, 8.273, 23.248], [7.683, 6.146, 16.082], [7.409, 3.342, 16.074], [0.435, 5.61, 22.145], [5.685, 9.742, 21.852], [3.935, 5.609, 22.143], [7.435, 1.724, 23.615], [9.357, 7.082, 19.546], [7.435, 5.608, 22.142], [2.183, 7.023, 21.663], [2.185, 3.02, 23.24], [7.436, 10.858, 22.141], [3.934, 4.166, 23.668], [1.928, 8.627, 14.06], [3.444, 8.64, 16.611], [3.96, 4.466, 18.202], [1.375, 0.2, 12.375], [0.437, 4.363, 18.128], [3.451, 6.23, 15.102], [4.543, 3.982, 16.003], [9.094, 1.917, 15.603], [0.684, 8.273, 19.383], [0.157, 9.917, 13.973], [0.147, 3.501, 16.13], [0.418, 4.535, 14.382], [5.671, 7.514, 15.836], [3.874, 10.384, 13.446], [3.968, 0.453, 20.004], [9.22, 3.123, 13.762], [2.152, 2.139, 15.906], [5.978, 9.448, 14.32], [0.591, 0.979, 15.178]]}, "run_times": ["melt and quench of 2 cells with the learned potential PET-MAD, 64 runs (163 atoms): 2,283 to 5,986 s each on 4 vCPUs (AMD EPYC, Intel Xeon).", "r²SCAN relaxation in VASP, 127 runs (163 atoms): 1,312 to 5,011 s each on 16 vCPUs (AMD EPYC, Intel Xeon).", "HSE06 single point in VASP, 4 runs (163 atoms): 970 to 1,998 s each on 16 vCPUs (AMD EPYC)."]}